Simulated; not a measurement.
{"material": "amorphous Mo₄₆B₃₄Al₂₀", "family": "amorphous metals", "design": {"base": "Mo", "second": "B", "second_percent": 34, "third": "Al", "third_percent": 20, "fourth": null, "fourth_percent": 0}, "nominal_atomic_percent": {"Al": 20.0, "B": 34.0, "Mo": 46.0}, "method": "One cell of this glass, which learned potentials quenched from the melt and DFT then relaxed. One cell's values scatter about the glass's. So fast a quench leaves more disorder than a real glass has, and the composition may really crystallise or unmix. VASP then calculated the cells in r²SCAN at one k-point, without spin. A cell counts as relaxed if no force is over 0.15 eV/Å. For the moduli, our DFT code relaxed the atoms of this cell further, to a tolerance of 0.01 eV/Å, in r²SCAN at one k-point, at VASP's volume and with spin treated as in VASP. No atom moved by more than 0.03 Å. Our DFT code then relaxed the atoms again under each of six strains, at ±1%. A cell gives no moduli if an atom then moves by over 0.15 Å. One k-point is coarse for a metal, so a finer mesh could move the moduli either way. The moduli are Voigt's averages, an upper bound. Neighbours are counted within the mean of their solid-angle shells (but within 0.4 Å of the sum of their covalent radii for a pair of B or P with B, Si, P or Ge), and their means are over the atoms. The mean bond length averages each kind of bond's median. The formation energy is from the elements' crystals and molecules, whose runs had their own cutoff and k-meshes, with no correction.", "check_against_measurements": {"summary": "Against measurements on amorphous metals, this method's mean error, and its root-mean-square error in a change, were: density 3% high and 9% (31 cases); Young's modulus 9% low and 17% (58 cases, and 2 with no value). Over amorphous materials of all sorts, they were 1% high and 2% for 50 bond lengths, and 1% high and 13% for 53 coordination numbers. No formation energy or thermal conductivity was compared. Magnetisations were compared almost only for alloys rich in Fe, Co and Ni. The spins start parallel, so a dilute alloy can keep a moment here and really be no ferromagnet, as Co₄₅Y₅₅ did, with 0.12 T. Moduli for which DFT relaxed the atoms under strain, as here, weren't compared with measurements. In those that were, a learned potential proposed how the atoms shift, which relaxes them less fully, and so gives stiffer values. So this record's method is probably further below measured moduli, on average, than that comparison shows.", "properties": {"density": {"bar": "missed, with an error in a change of 9%, against a bar of 5.5% and 80% for predicting no change", "least_change_taken_as_resolved": "10%"}, "Young's modulus": {"bar": "unchecked", "least_change_taken_as_resolved": "22%"}}}, "atoms_in_the_cell": {"Al": 20, "B": 34, "Mo": 46}, "density_g_per_cm3": 7.166, "youngs_modulus_gpa": 195.505, "mean_coordination": 11.36, "mean_bond_length_angstrom": 2.579, "formation_energy_ev_per_atom": -0.108, "bulk_modulus_gpa": 214.497, "shear_modulus_gpa": 72.512, "failures": [], "structure_from_the_learned_potential": {"cubic_cell_side_angstrom": 10.722, "positions_angstrom": {"Al": [[0.154, 9.708, 5.075], [0.462, 5.535, 8.925], [3.308, 9.403, 3.894], [5.725, 2.238, 6.188], [8.97, 7.351, 7.77], [4.986, 10.611, 5.625], [7.35, 3.384, 10.481], [3.957, 8.448, 10.238], [9.138, 4.713, 7.284], [5.756, 8.026, 1.391], [8.175, 9.522, 1.099], [5.611, 2.122, 0.984], [8.338, 1.054, 9.644], [6.789, 0.344, 2.336], [9.55, 0.847, 2.736], [1.925, 7.689, 2.22], [9.984, 2.972, 9.039], [3.834, 3.955, 1.854], [7.506, 4.103, 5.089], [8.567, 7.091, 0.96]], "B": [[0.117, 6.414, 3.305], [8.651, 4.842, 1.42], [3.305, 2.063, 9.091], [5.769, 3.727, 2.961], [2.283, 4.427, 5.629], [8.186, 9.612, 3.39], [1.015, 3.823, 1.668], [2.041, 0.45, 4.376], [9.99, 3.47, 5.521], [6.444, 6.905, 3.172], [1.061, 2.101, 1.356], [8.881, 2.475, 4.479], [2.402, 7.058, 9.206], [6.335, 8.817, 6.089], [0.988, 3.567, 4.87], [6.514, 7.818, 7.502], [2.783, 5.295, 9.119], [3.064, 8.285, 7.972], [6.392, 5.479, 9.666], [8.609, 6.27, 5.675], [2.321, 10.165, 0.502], [4.242, 5.742, 6.258], [6.074, 5.296, 3.578], [10.29, 9.75, 0.968], [9.244, 10.685, 6.141], [5.451, 4.549, 6.445], [9.62, 9.352, 7.212], [7.076, 6.221, 8.113], [5.211, 6.449, 10.531], [10.102, 7.196, 9.83], [3.992, 1.044, 7.476], [2.224, 1.478, 7.552], [1.446, 1.851, 8.979], [3.029, 6.016, 5.056]], "Mo": [[4.13, 7.977, 5.944], [2.967, 2.035, 5.573], [7.727, 2.938, 2.549], [6.01, 8.959, 3.896], [7.569, 10.11, 7.612], [10.701, 5.7, 5.499], [0.119, 1.468, 5.07], [3.117, 1.542, 0.598], [4.73, 6.433, 8.334], [6.375, 6.427, 5.606], [2.68, 10.519, 9.085], [8.517, 8.525, 5.311], [1.249, 10.459, 2.42], [9.789, 3.014, 0.786], [0.022, 0.471, 7.785], [4.872, 1.681, 3.477], [4.998, 9.465, 8.011], [6.385, 5.399, 1.365], [2.22, 6.181, 7.128], [0.786, 8.331, 7.969], [0.103, 5.807, 1.076], [3.152, 6.136, 0.482], [4.392, 4.221, 4.605], [2.125, 2.432, 3.19], [7.616, 0.661, 4.777], [8.641, 5.457, 9.747], [8.519, 6.09, 3.426], [1.521, 7.652, 4.772], [0.344, 0.729, 10.573], [0.881, 3.352, 7.117], [4.57, 4.002, 10.054], [4.203, 6.768, 3.302], [1.071, 8.417, 10.654], [1.748, 3.591, 10.232], [10.112, 4.018, 3.302], [4.316, 10.252, 1.638], [2.422, 10.169, 6.427], [1.929, 5.108, 3.31], [3.679, 3.746, 7.532], [9.394, 9.362, 9.563], [6.908, 7.834, 9.722], [6.726, 3.973, 7.975], [6.111, 10.309, 10.469], [5.642, 1.663, 8.924], [8.569, 2.144, 6.802], [10.03, 8.47, 2.736]]}}, "structure_relaxed_by_dft": {"cubic_cell_side_angstrom": 10.723, "positions_angstrom": {"Al": [[0.131, 9.641, 5.063], [0.423, 5.536, 8.882], [3.324, 9.363, 3.889], [5.684, 2.202, 6.243], [8.917, 7.35, 7.774], [4.98, 10.599, 5.609], [7.355, 3.422, 10.537], [3.953, 8.52, 10.263], [9.114, 4.716, 7.231], [5.728, 8.068, 1.401], [8.164, 9.479, 1.063], [5.62, 2.137, 0.997], [8.276, 1.086, 9.615], [6.85, 0.353, 2.321], [9.624, 0.866, 2.709], [1.885, 7.678, 2.211], [9.944, 2.985, 9.012], [3.873, 3.972, 1.87], [7.379, 3.942, 5.06], [8.572, 7.065, 0.958]], "B": [[0.171, 6.448, 3.276], [8.651, 4.848, 1.377], [3.275, 2.068, 9.074], [5.807, 3.73, 2.993], [2.258, 4.462, 5.644], [8.172, 9.593, 3.379], [0.986, 3.804, 1.687], [2.079, 0.435, 4.384], [10.012, 3.469, 5.503], [6.444, 6.916, 3.167], [1.027, 2.054, 1.401], [8.938, 2.5, 4.429], [2.388, 7.083, 9.245], [6.321, 8.761, 6.079], [0.998, 3.566, 4.855], [6.51, 7.815, 7.535], [2.743, 5.32, 9.164], [3.084, 8.337, 8.007], [6.378, 5.47, 9.647], [8.656, 6.253, 5.635], [2.382, 10.152, 0.49], [4.297, 5.703, 6.336], [6.107, 5.303, 3.594], [10.289, 9.748, 0.973], [9.243, 10.651, 6.082], [5.51, 4.483, 6.468], [9.62, 9.309, 7.162], [7.041, 6.204, 8.128], [5.236, 6.489, 10.536], [10.084, 7.221, 9.8], [3.956, 1.017, 7.464], [2.182, 1.442, 7.514], [1.379, 1.865, 8.949], [3.08, 6.023, 5.076]], "Mo": [[4.135, 7.951, 5.963], [2.973, 2.055, 5.568], [7.761, 2.974, 2.501], [5.994, 8.95, 3.9], [7.578, 10.097, 7.576], [0.038, 5.728, 5.476], [0.107, 1.439, 5.112], [3.108, 1.544, 0.559], [4.685, 6.494, 8.384], [6.433, 6.4, 5.634], [2.617, 10.524, 9.057], [8.455, 8.524, 5.293], [1.299, 10.463, 2.423], [9.801, 3.02, 0.789], [10.678, 0.451, 7.775], [4.953, 1.697, 3.505], [5.048, 9.531, 8.014], [6.413, 5.432, 1.369], [2.23, 6.227, 7.159], [0.756, 8.314, 7.938], [0.118, 5.791, 1.088], [3.222, 6.176, 0.552], [4.407, 4.246, 4.639], [2.179, 2.399, 3.184], [7.655, 0.74, 4.748], [8.643, 5.452, 9.726], [8.523, 6.078, 3.421], [1.571, 7.629, 4.75], [0.317, 0.742, 10.56], [0.906, 3.32, 7.103], [4.531, 4.046, 10.066], [4.181, 6.739, 3.277], [1.07, 8.471, 10.65], [1.69, 3.599, 10.249], [10.124, 4.078, 3.306], [4.327, 10.391, 1.726], [2.387, 10.121, 6.405], [1.935, 5.075, 3.302], [3.687, 3.814, 7.587], [9.449, 9.412, 9.532], [6.879, 7.807, 9.763], [6.809, 3.831, 8.012], [6.077, 10.325, 10.475], [5.519, 1.67, 8.99], [8.584, 2.097, 6.804], [10.007, 8.45, 2.734]]}}, "run_times": ["tight r²SCAN relaxation in our DFT code, 5 runs (100 atoms): 18 to 31 s each on 16 vCPUs (AMD EPYC, Intel Xeon).", "r²SCAN relaxations in our DFT code at a strain of each sign, 20 runs (100 atoms): 30 to 119 s each on 16 vCPUs (AMD EPYC, Intel Xeon)."]}